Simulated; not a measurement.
{"formula": "TaC", "space_group": "Fm-3m", "property": "Raman spectrum", "method": {"name": "harmonic modes at Γ, from force constants by perturbation theory in r²SCAN", "program": "The DFT code, with our own scripts for the modes and their symmetries", "known_error": "In our tests on 8 metals, half of 23 measured Raman lines were met within 2.1%, but three were 13 to 15% off."}, "notes": ["The k-points can move a metal's low modes far: in our tests a denser mesh raised one by half in one metal, and made a large imaginary one real in another.", "The values leave out spin–orbit coupling."], "structure": {"cell": {"a": 4.462}, "sites": [["Ta", "4a", 0, 0, 0], ["C", "4b", 0.5, 0.5, 0.5]], "relaxed_in": "r²SCAN", "starting_structure": "a measured one from the Crystallography Open Database"}, "values": {"lines_allowed_by_symmetry": 0, "strongest_line_cm-1": null, "strongest_line_percent_of_area": null, "strongest_line_efficiency_1e-9_per_cm_per_sr": 0, "total_efficiency_1e-9_per_cm_per_sr": 0, "lines": [], "optical_modes_by_where_symmetry_allows_them": {"infrared": "T1u"}}, "ground_state": {"method": "r²SCAN", "program": "dft", "energy_above_hull_meV_per_atom": 0, "magnetic_order": "none"}, "notes_on_the_results": {"notes": ["There is no first-order Raman line. Weaker scattering by pairs of phonons isn't calculated.", "A separate calculation of its harmonic spectrum, by frozen waves, found no imaginary mode at its own wavevectors."]}, "run_times": {"this_property": ["r²SCAN DFPT Γ-point phonons with their ground state (2 atoms, 21×21×21 k-mesh): 16 s on 16 vCPUs (AMD EPYC)."]}}